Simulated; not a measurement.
{"formula": "Sr2Pt3", "space_group": "Cmce", "property": "orbital make-up of the electronic states", "method": {"name": "r²SCAN, with Löwdin's projections of the states", "program": "our DFT code", "known_error": "In our tests on 61 crystals, our DFT code and VASP agreed within 0.05 eV on a centre and 1 point on a share nine times in ten, but another choice of orbitals often changes a share by 10 to 60% of itself, and typically moves a centre by 0.1 eV, or by 0.3 for an early metal's d and 0.7 for a metal's p."}, "notes": ["Our DFT code projects the states on free atoms' orbitals, made orthogonal by Löwdin's method, and our own script averages over energy, so counts and shares are approximate.", "A shell's centre is the mean energy of the middle 80% of its filled states, over all its element's atoms, and its marks are the means around their 10% and 90% points. Its count includes its share of the bonds, so a formally empty shell has one too.", "Energies are from the Fermi level, and states are counted down to −12 eV. A shell may have gaps between its marks, so its centre is a mean and needn't be a level. Weight in a distant band can pull a mark far out, and the centre too.", "Densities of states are of both spins, and are converged to about 5%, except beside narrow peaks and in dips. Those at the Fermi level are averaged over about 0.1 eV, so beside a steep edge they take in its tail.", "The rest of the states lies in shells that aren't named, such as most elements' outer s, or in no orbital, as between the atoms. Most metals' empty p shells aren't projected on, so their neighbours' counts and shares take in part of that weight.", "The empty d shell of Sr is projected on for the shares, and not for the counts.", "The d shell of Sr is wide enough to take in part of the neighbours' states, so its weight at the Fermi level can be too high.", "These states are calculated without spin–orbit coupling, which would split Pt 5d."], "structure": {"cell": {"a": 5.48, "b": 10.117, "c": 8.363}, "sites": [["Sr", "8f", 0, 0.1566, 0.4067], ["Pt", "4a", 0, 0, 0], ["Pt", "8e", 0.25, 0.4074, 0.25]], "relaxed_in": "r²SCAN", "starting_structure": "a calculated one from the Open Quantum Materials Database"}, "values": {"filled_shells": {"Pt 5d": {"electrons_per_atom": 9.3, "centre_eV": -3.02, "lower_mark_eV": -4.8, "upper_mark_eV": -1.3}}, "states_at_the_fermi_level_per_eV_per_atom": 0.26, "mean_states_per_eV_per_atom_in_ranges_from_the_fermi_level": {"−1.5 to 0 eV": 0.58, "−0.3 to 0 eV": 0.27, "0 to 0.3 eV": 0.33, "0 to 1.5 eV": 0.46}, "shares_at_the_fermi_level_percent": {"Pt 5d": 46, "Sr 4d": 24, "the rest": 30}, "states_at_the_fermi_level_per_eV_per_atom_of_its_element": {"Sr 4d": 0.16, "Pt 5d": 0.2}}, "ground_state": {"method": "r²SCAN", "program": "our DFT code", "energy_above_hull_meV_per_atom": 0, "magnetic_order": "none"}, "notes_on_the_results": {"notes": ["Within 1.5 eV of the Fermi level the density of states, per eV and atom and averaged over about 0.1 eV, is highest (1.32) at the lower end of that range. Within 1.5 eV of the Fermi level it is lowest (0.26) at −0.30 eV."]}, "run_times": {"this_property": ["Our DFT code, r²SCAN single point with density of states, 2 runs (10 atoms, 320 k-points, 1,568-point k-mesh for the density of states): 38 to 40 s each on 16 vCPUs (AMD EPYC).", "Of these, the runs added for the analysis of the shells (methods run: r²SCAN) used 11 vCPU-minutes.", "Of these, the runs added for the analysis of the Fermi level (methods run: r²SCAN) used 10 vCPU-minutes.", "A calculation may also rest on runs that weren't added for it."]}}